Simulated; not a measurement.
{"film": "amorphous In–Hf–Zn oxide (In:Hf:Zn = 3:1:2)", "defect": "an oxygen vacancy", "series": "Oxygen vacancies in amorphous In–Hf–Zn oxide (In:Hf:Zn = 3:1:2), from site to site", "method": "Plane-wave PAW DFT in our DFT code, at the one k-point (¼, ¼, ¼) and at the film's own fixed lattice. r²SCAN found the structures, with the middle of a smooth cutoff at 330 eV in the searches and then at 540 eV. HSE06, DD-PBE0 and HISS are single points at those structures, at 510 eV. DD-PBE0 has 1/ε∞ = 0.251 of exact exchange, by the film's calculated ε∞, and HISS is a double range-separated hybrid. An even number of electrons was relaxed without spin, and then tested for a lower magnetic state in r²SCAN, but in the hybrids only at saddles with a narrow gap. \"HSE06, relaxed\" is no single point, but has each structure converged again in HSE06. At each charge DFT relaxed starting structures about the site, and for a full shell that stayed there a learned potential proposed more. The lowest form at the site was taken, which needn't be the lowest in the cell. Where hops were searched, it then settled, step by step, into any lower minimum that it reaches with its electrons kept, either over less than 0.2 eV or, if that minimum is no hop away, by a way no higher than its lowest hop. Values are for the settled form unless they say otherwise. A vacancy lies at that O site of the perfect film which is left over when all O are matched to those by the least movement, so it can move while trapped electrons stay on some of the same metals. An ionised one often settles at another site, and its main level then includes that move. Annealing, which wasn't done, would let an ionised one find lower sites and the glass close up further about it, and so raise its levels. Where no other start held two electrons, some moved metals or an O by 1 to 3 Å to make room for them, and how fast such a form arises is unknown. A formation energy has the Fermi level at the conduction edge, counts O from ½O₂ and H from ½H₂ at rest, and has Kumagai and Oba's correction for a charge's images. A level (q/q′) is the Fermi level at which those charges tie. Levels are counted from the same method's conduction edge in the perfect cell, with its atoms at rest, so a negative one is in the gap and a positive one in the band. That edge is at Γ, from a 2×2×2 mesh. Electrons that spread over more than a quarter of the atoms are the band's, and give no value. Atoms' shares and charges, lengths and harmonic wavenumbers are r²SCAN's. A free energy adds the ideal gas and three modes for each atom that comes or goes, and no other change in the film's vibrations or edges. To see whether the glass itself had relaxed, each full shell's form was undone, with any missing O put back in the best of up to 25 holes. A form one hop away wasn't, and may include such a gain. It's the end of one of the lowest few hops, and others may end lower. A metal counts as bonded to O and to H within 2.65 and 2.45 Å for In, 2.75 and 2.45 Å for Hf and 2.5 and 2.25 Å for Zn. A bond to O is broken or made if it passes that by 0.15 Å on both sides. Coordinates are in Å from the O, the vacant site, the H or the middle of two H.", "film's_making": "The film is modelled by 6 cubic and periodic cells of 145 atoms, with no surface and no hydrogen of their own. They're fully oxidised (In at +3, Hf at +4, Zn at +2), so no cation dopes them, and they have no carriers. A learned potential cooled each from a melt, at 30 K/ps from 1,900 to 700 K, at no pressure. Its cations began mixed at random, and cells so small can't show whether they would separate. 1 more of this film's cells was dropped for beginning to crystallise. r²SCAN relaxed the cells to zero pressure, though a cube keeps a shear stress, mostly of 1 to 2 GPa, and aged them: it put a vacancy (neutral, and +2) or a proton at each O, or a hydride beside each metal atom, relaxed, undid that and relaxed again, and kept forms that were over 0.04 eV lower with no O–O or metal–metal bond. A wider search can still find lower ones. A sputtered or ALD film isn't made so, and its structure may differ.", "known_errors": "A random sample of defects was repeated, across some tens of amorphous oxides of In or Sn with various other cations. At the same structures, 34 r²SCAN levels differed in VASP by 0.03 eV, and 70 formation energies by 0.05 (root mean squares; 2 and 4% of the gap). From each method's conduction edge, 136 levels lay on average 0.53 eV higher in r²SCAN than in the RPA with G₀W₀'s edge, and 0.38 higher in HSE06 (20 and 14% of G₀W₀'s gap). DD-PBE0's and HISS's differed from the RPA's by 2 and 4% of it (root mean squares), though their gaps are 19 and 23% wider. None of those was a one-electron level, or that of a hydroxyl's own search. The following tests are of the same methods in amorphous In–Ga–Zn oxides, and not in this film. At 34 sites r²SCAN's search was repeated with twice the effort and another seed. Of their 60 forms, 49 kept their energy within 0.05 eV. Seven came out lower, by up to 0.4 eV (about 30% of r²SCAN's gap), and four higher, by up to 0.75. Forms in five compositions were relaxed again in cells eight times as large, in r²SCAN at the lower cutoff and with no new search. Some bare vacancies then gave their electrons to the band, and fell by 0.4 to 1.5 eV (30% of r²SCAN's gap or more), so the small cell can hold forms that a film wouldn't. They were all three neutral ones whose filled level lay within 0.3 eV of the conduction edge, three of 13 from there to 0.7, and seven of nine at +1 within 0.6, but none of 13 deeper forms. With electrons kept at the defect, 39 levels moved by 0.05 eV (root mean square; 4% of that gap), and 81 formation energies by 0.06, but 20 others, in which more than five atoms move over 0.5 Å, by 0.18 (15%). Where the ionised vacancy barely stays at its site, how far it settles depends on the search. ", "lab_check": "Nothing that this method gives for defects in this film has been checked against measurements. Against six measured amorphous oxides with Sn or Mg, HSE06's gaps were on average 31% too narrow, and HISS's and DD-PBE0's 12 and 15% off (root mean squares). What follows is of the same method in oxides of In, Ga and Zn alone. We found no measured thermodynamic level or formation energy of this defect in an amorphous film, so those and their trends with composition are unchecked. In crystalline ZnO, each method makes the vacancy deep, with no stable +1 charge, as is observed. Its filled level's depth there was 32% (1.0 eV) less than its absorption peak's energy in HSE06, which misses our bar of 0.8 eV, and 9 to 11% less in DD-PBE0 and HISS. With no bar set, 53 neutral vacancies' filled levels in amorphous InGaZnO₄ were compared with the mean optical depths of states in two sorts of transistor, which were put down to vacancies only by comparison with DFT. On average HSE06's were 17 and 31% too shallow, DD-PBE0's 36 and 13% too deep, and HISS's within 15%. HSE06's gap of amorphous InGaZnO₄ is 21% under measured ones, and DD-PBE0's and HISS's are 8 to 9% over.", "cell": {"atoms": "In30 Hf10 Zn20 O85", "side_Å": 12.21, "film's_density_g/cm³": 7.16}, "site": "cell 2, site 68 (In2Hf), an O that was chosen at random, apart from its cell's others", "that_O_in_the_perfect_film": {"its_metals_(and_how_many_O_each_has)": "Hf at 2.01 Å (6 O), In at 2.05 Å (6 O), In at 2.14 Å (6 O)", "Bader_charge_e": -1.32, "electron's_potential_energy_over_the_mean_at_O_eV": 0.03, "atoms_within_3.5_Å_xyz": "O 0.00 0.00 0.00; Hf 0.30 0.28 1.97; In 0.14 1.50 -1.39; In 0.25 -2.11 -0.26; O 0.98 -1.78 1.84; O -1.64 -2.20 0.82; O -1.63 0.08 2.45; O 2.00 2.19 -0.49; O -1.58 0.56 -2.50; O 1.36 0.08 -2.81; O 0.16 2.31 2.16; In -3.05 -0.69 1.00; O -1.34 2.97 -0.52; O 2.49 0.27 2.17; O 3.31 -0.47 -0.07; O 0.15 -2.48 -2.31"}, "cell's_gap_eV": {"r²SCAN": 1.65, "HSE06": 2.68, "DD-PBE0": 3.4, "HISS": 3.58, "HSE06, relaxed": 2.74}, "calculated_static_permittivity_in_the_correction": 17.2, "charges": [{"charge": "+2", "starting_structures": "28, of which 17 went to another place or bonding", "has_settled_at_another_O_site": {"its_metals_(and_how_many_O_each_has)": "Hf at 2.00 Å (7 O), In at 2.06 Å (5 O), In at 2.20 Å (6 O)", "Bader_charge_e": -1.29, "electron's_potential_energy_over_the_mean_at_O_eV": 0.43}, "from_the_chosen_site_Å": 3.34, "film's_change": {"furthest_move": "O by 3.40 Å", "move_over_0.5_Å": "4 O and 1 Hf", "bonds_broken": "4 In–O, 2 Hf–O and 1 Zn–O", "bonds_made": "2 In–O, 2 Hf–O and 1 Zn–O"}, "atoms_within_3.5_Å_xyz": "O 1.13 0.67 -0.56; O -0.85 -1.76 -0.30; Hf -0.19 -1.40 1.62; O -0.70 0.65 1.97; In 0.48 2.09 0.82; In -0.04 0.81 -2.17; O 1.64 -2.17 0.61; O -1.25 2.52 -0.55; Zn 0.66 -2.80 -1.02; Zn 3.06 0.77 -0.37; O 2.55 1.49 1.43; O -2.32 -1.34 1.94; O 0.28 -1.03 -3.20; O -3.35 0.52 0.03; In -3.00 -1.56 -0.26", "formation_energy_eV": {"r²SCAN": 2.46, "HSE06": 2.54, "DD-PBE0": 3.19, "HISS": 3.54, "HSE06, relaxed": 2.59}, "of_which_the_images'_correction_in_r²SCAN_eV": 0.31, "formation_energy_at_the_chosen_site,_before_it_settles_eV": {"r²SCAN": 2.84, "HSE06": 2.99, "DD-PBE0": 3.65, "HISS": 4.14, "HSE06, relaxed": 3.03}}, {"charge": "+1", "starting_structures": "5, of which 2 gave electrons to the conduction band", "trapped_electrons": {"of_the_highest_filled_level": "In with 5 O has 24% (and gains 0.47 e), In with 5 O has 9% (and gains 0.18 e), Hf with 5 O has 9% (and gains 0.10 e)", "closest_of_those_metals": "In–Hf at 3.50 Å, against 3.27 in the perfect film"}, "film's_change": {"furthest_move": "O by 0.22 Å"}, "trapped_electrons'_Kohn–Sham_level_eV": {"r²SCAN": -0.82, "HSE06": -1.32, "DD-PBE0": -2.0, "HISS": -1.84, "HSE06, relaxed": -1.3}, "formation_energy_eV": {"r²SCAN": 4.8, "HSE06": 4.8, "DD-PBE0": 5.14, "HISS": 5.62, "HSE06, relaxed": 4.83}, "of_which_the_images'_correction_in_r²SCAN_eV": 0.1}, {"charge": "0", "starting_structures": "28", "trapped_electrons": {"of_the_highest_filled_level": "In with 4 O has 18% (and gains 0.63 e), In with 4 O has 17% (and gains 0.54 e)", "closest_of_those_metals": "In–In at 3.01 Å, against 3.79 in the perfect film"}, "film's_change": {"furthest_move": "O by 1.24 Å", "move_over_0.5_Å": "7 O, 1 Hf and 1 In", "bonds_broken": "4 In–O and 3 Zn–O", "bonds_made": "2 In–O, 1 Hf–O and 5 Zn–O"}, "atoms_within_3.5_Å_xyz": "In 0.41 -1.60 -0.46; In -0.03 1.24 -1.32; O -1.20 0.58 1.38; Hf 0.76 0.74 1.74; O 1.06 -1.36 1.73; O -1.40 -2.14 0.63; O 1.63 2.15 0.21; In -2.85 -0.60 0.82; O -1.64 0.41 -2.55; O 3.17 -0.34 -0.16; O -1.38 2.89 -0.51; O 1.45 -0.18 -3.05; Zn -1.67 2.62 1.48; O 0.06 -2.55 -2.32", "trapped_electrons'_Kohn–Sham_level_eV": {"r²SCAN": -0.73, "HSE06": -1.27, "DD-PBE0": -1.95, "HISS": -1.76, "HSE06, relaxed": -1.4}, "formation_energy_eV": {"r²SCAN": 4.38, "HSE06": 4.12, "DD-PBE0": 4.15, "HISS": 4.75, "HSE06, relaxed": 4.12}, "a_lower_form_one_hop_away": {"hop": "the vacancy moves", "barrier_in_r²SCAN_eV": 0.67, "formation_energy_eV": {"r²SCAN": 2.58, "HSE06": 2.27, "DD-PBE0": 2.3, "HISS": 2.64}}}], "level_(+2/0)_from_the_conduction_edge_eV": {"r²SCAN": 0.96, "HSE06": 0.79, "DD-PBE0": 0.48, "HISS": 0.6, "HSE06, relaxed": 0.77}, "that_level_with_the_lower_forms_one_hop_away_eV": {"r²SCAN": 0.06, "HSE06": -0.13, "DD-PBE0": -0.45, "HISS": -0.45}, "stable_charge_at_the_conduction_edge,_before_any_hop": {"r²SCAN": "+2", "HSE06": "+2", "DD-PBE0": "+2", "HISS": "+2", "HSE06, relaxed": "+2"}, "those_methods_agree_on_it": true, "levels_with_every_charge_at_the_chosen_site_eV": {"(+1/0)": {"r²SCAN": -0.42, "HSE06": -0.68, "DD-PBE0": -1.0, "HISS": -0.87, "HSE06, relaxed": -0.71}}, "notes": ["At charge 0, r²SCAN's search found a way under 0.2 eV high on which it gives electrons to the conduction band.", "In HSE06, DD-PBE0 and HISS, the other charge is the stable one after that hop."], "note_on_the_runs": "A run of rough relaxations has up to four, with the time of all and the steps of the longest.", "run_times": ["rough r²SCAN relaxations of a search, in our DFT code, 39 runs (144 to 145 atoms): 67 to 3,259 s each on 4 vCPUs (AMD EPYC, Intel Xeon).", "relaxations with a learned potential, and not DFT, 2 runs (144 atoms): 7 to 8 s each on one shared H100.", "r²SCAN relaxation and single point, in our DFT code, 5 runs (144 to 145 atoms): 199 to 974 s each on 8 vCPUs (AMD EPYC, Intel Xeon).", "single points in HSE06, DD-PBE0, HISS, with the search for lower states, in our DFT code, 5 runs (144 to 145 atoms): 43 to 141 s each on one H100.", "HSE06 relaxation and single point, in our DFT code, 5 runs (144 to 145 atoms): 21 to 54 s each on one H100.", "the molecule O₂ in each method, in our DFT code (2 atoms): 559 s on 8 vCPUs (Intel Xeon).", "r²SCAN force constants by finite differences, in our DFT code (145 atoms): 412 s on 8 vCPUs (Intel Xeon).", "single points in r²SCAN, HSE06, DD-PBE0, HISS, with the search for lower states, in our DFT code (145 atoms): 2,142 s on 32 vCPUs (AMD EPYC).", "single points in HSE06, with the search for lower states, in our DFT code (145 atoms): 621 s on 32 vCPUs (AMD EPYC)."]}